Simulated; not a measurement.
{"formula": "NaF", "space_group": "Fm-3m", "property": "an error bar on a formation energy", "method": {"name": "BEEF-vdW's ensemble, starting from the crystal as relaxed in r²SCAN", "program": "VASP 6.6.1", "settings": {"compare": "elements"}, "run_in": "BEEF-vdW", "as_run": ["Energies in BEEF-vdW, by VASP. Each spread is one standard deviation over its ensemble of functionals, with the structures and densities held.", "The crystal was relaxed again in BEEF-vdW, and its volume grew by 9.3%."], "by_quantity": ["formation energy: BEEF-vdW, with its ensemble's spread"], "in_general": "The crystal, its elements and competing phases are relaxed in BEEF-vdW, a trained functional with an ensemble of variants (Wellendorff et al., 2012). Of our 124 nonmagnetic compounds, 65% had a measured enthalpy within one spread. BEEF-vdW's formation enthalpies were 0.18 eV per atom too shallow for insulators, 0.12 for carbides, nitrides and borides, and about right for intermetallics. The spread misses errors that all variants share, as in NiO. VASP gives the energies, their parts, forces and stresses, and ASE makes the ensemble's members from the parts. Our own scripts step the structures to their minima, take differences between phases, and work out the members' spread and shares."}, "notes": ["Energies in BEEF-vdW, by VASP. Each spread is one standard deviation over its ensemble of functionals, with the structures and densities held.", "It wasn't set against any competing phase."], "caution": "Some of these results are doubtful; see the notes after them.", "values": {"formation_energy_in_BEEF-vdW_in_eV_per_atom": "-2.868 (relaxed again to a volume 9% larger than its ground state's)", "spread_of_the_formation_energy_over_BEEF-vdW's_ensemble_in_eV_per_atom": "0.223 (relaxed again to a volume 9% larger than its ground state's)"}, "structure": {"cell": {"a": 4.594}, "sites": [["Na", "4a", 0, 0, 0], ["F", "4b", 0.5, 0.5, 0.5]], "relaxed_in": "r²SCAN", "starting_structure": "a measured one from the Crystallography Open Database"}, "notes_on_the_results": {"notes": ["The crystal was relaxed again in BEEF-vdW, and its volume grew by 9.3%.", "Formation energy: −2.868 eV per atom, with a spread of 0.223, from bcc Na (space group Im-3m) and F₂ molecules.", "In BEEF-vdW the crystal relaxed again to a volume 9% larger than its ground state's. So a difference from a value for the ground state's structure may be partly the structure's."], "on_the_method": {"uncertainty_of_the_calculation": {"formation energy": "0.22 eV per atom"}}}, "run_times": {"this_calculation": ["VASP, BEEF-vdW single point, 2 runs (2 atoms): 7 s (6×6×6 k-mesh, light settings) and 14 s (9×9×9 k-mesh) on 16 vCPUs.", "The learned potential PET-OMat, finite-difference Hessian to precondition DFT's relaxation (2 atoms): 10 s on 4 vCPUs (AMD EPYC).", "VASP, BEEF-vdW relaxation (2 atoms, 6×6×6 k-mesh, 4 steps): 35 s on 16 vCPUs (AMD EPYC).", "VASP, BEEF-vdW single point with its error ensemble, 3 runs: from 8 s (2 atoms, 9×9×9 k-mesh) to 3.0 min (2 atoms, 1 k-point) on 16 vCPUs (Intel Xeon), summing to 3.2 min.", "Together these used 68 vCPU-minutes."]}}